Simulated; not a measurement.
{"formula": "LaVO4", "space_group": "P2_1/c", "property": "point defect", "of": {"defect": "O vacancy", "site": ["O", "4e", 0.391, 0.2202, 0.1183]}, "method": {"name": "r²SCAN supercell at one k-point, searched from several starting structures in PBEsol, corrected for its size, and set against HSE06's band edges", "program": "VASP 6.6.1, with our DFT code for the band edges and the permittivity, our DFT code for the search for higher spins, and pydefect 0.10.1 for the correction", "known_error": "Seven anion vacancies' levels were 0.6 eV from measured ones on average; formation energies were 0.5 eV off for Schottky and Frenkel pairs, nearly all in halides, and a like calculation of neutral oxygen vacancies was 0.8 eV off."}, "notes": ["The remaining notes are on the crystal's structure and ground state.", "A real form can lie above another if it is made at high pressure or temperature. DFT can also misrank two forms, as r²SCAN puts rutile above anatase, and hcp Co above bcc.", "In our tests on thirteen oxides of pentavalent V, the gap in r²SCAN was from 13% narrower than the measured one to 30% wider, and more often wider."], "caution": "Some of these results are doubtful; see the notes after them.", "values": {"host_band_gap_eV": 5.15, "stable_charges": [2, 1, 0], "further_charges_may_be_stable": true, "transition_levels": [{"charges": "+2/+1", "above_valence_band_eV": 3.35, "below_conduction_band_eV": 1.8}, {"charges": "+1/0", "above_valence_band_eV": 3.94, "below_conduction_band_eV": 1.21}], "formation_energy_with_fermi_level_at_valence_band_top_eV": {"+2": -5.72, "+1": -2.38, "0": 1.56}, "formation_energy_with_fermi_level_in_mid_gap_eV": -0.57, "growth_for_these_energies": {"favours_the_defect": "most", "chemical_potentials_from_elements_at_0_K_eV": {"O": -3.25}, "in_equilibrium_with": ["solid LaVO₃"]}, "opposite_growth": {"chemical_potentials_from_elements_at_0_K_eV": {"O": -1.1}, "in_equilibrium_with": ["O₂ gas at 1000 K and 1 bar"], "adds_to_formation_energy_eV": 2.15}, "unpaired_electrons": {"+2": 0, "+1": 1, "0": 2}, "capture_of_a_carrier": {"charge_before": 1, "captures": "hole", "zero_phonon_line_eV": 3.35, "relaxation_energy_eV": 0.88, "mean_phonon_energy_meV": 77, "huang_rhys_factor": 11.4, "classical_barrier_to_nonradiative_capture_eV": 1.72, "emission_peak_if_radiative_eV": 2.46, "emission_width_at_300_K_eV": 0.65}}, "structure": {"cell": {"a": 6.724, "b": 7.29, "c": 8.4, "beta": 125.73}, "sites": [["La", "4e", 0.1756, 0.1564, 0.2781], ["V", "4e", 0.3138, 0.6649, 0.1988], ["O", "4e", 0.1116, 0.6562, 0.6141], ["O", "4e", 0.1814, 0.0016, 0.7541], ["O", "4e", 0.3424, 0.6054, 0.0181], ["O", "4e", 0.391, 0.2202, 0.1183]], "relaxed_in": "r²SCAN", "starting_structure": "a measured one from the Crystallography Open Database"}, "ground_state": {"method": "r²SCAN", "program": "our DFT code", "energy_above_hull_meV_per_atom": 10, "magnetic_order": "none"}, "notes_on_the_results": {"notes": ["Charges from +2 to 0 were calculated, in a supercell of 72 atoms whose images lie 9.9 Å apart. There, at one mean-value k-point, away from Γ, VASP relaxed seven defect structures with PBEsol, and then, with r²SCAN, the best at each charge that the defect held. A relaxation stops, often at its first step in the second functional, once it is predicted to gain under 4 meV more in the first or 8 meV in the second, and that gain is counted. One that runs out of steps may have up to 50 meV left. The size correction (after Kumagai and Oba) uses a static permittivity of 13.4 to 18.7 by axis. Of three sites it is on the one that is lowest at a charge of +2, by 0.30 and 0.31 eV in PBEsol. Its other charges were started only there, and on another site its levels may differ. Of the four sites that O has, only three were calculated.", "Aligned by the mean electrostatic potential, HSE06's valence-band top lies 0.67 eV below r²SCAN's, and its conduction-band bottom 0.58 eV above r²SCAN's, whose gap is 3.90 eV with the supercell's settings. Unless it is said below, a deep level stays put while those edges move, so its depth changes by that edge's shift.", "At a charge of +2, one O atom nearby moves 2.3 Å, into the empty site (so that the vacancy is then on that atom's site), and then has 1 V at 1.67 Å and 1 La at 2.43 Å. At a charge of +1, with one unpaired electron and 78% of the atoms' spin on one V, one O atom nearby moves 2.2 Å, into the empty site (so that the vacancy is then on that atom's site), and then has 1 V at 1.69 Å and 1 La at 2.39 Å. At a charge of 0, with two unpaired electrons and 89% of the atoms' spin on two V, one O atom nearby moves 2.4 Å, into the empty site (so that the vacancy is then on that atom's site), and then has 1 V at 1.73 Å and 1 La at 2.33 Å.", "Where a closed shell's last filled and first empty orbitals lay close in energy and were at least partly localised, our DFT code relaxed it in r²SCAN both without spin and as a triplet. For the charge of 0, where they lay 0.16 eV apart, the triplet was then relaxed in VASP too, and there it lies 0.62 eV lower than the closed shell, and so takes its place. No state with opposed spins and no net moment was sought.", "At a charge of +1 the defect can capture a hole from the valence-band top, which frees 3.35 eV. The atoms then move, by 2.6 amu^½ Å in mass-weighted distance, and give 0.88 eV to phonons, so the emission peaks at 2.46 eV. Of that relaxation, 0.25 eV is the correction for the cell's size, mostly for the ions' polarisation beyond it. The motion and its forces are only those within the cell. By the forces that set off that motion, the phonons' mean energy is 77 meV, and so the Huang–Rhys factor is 11. That makes the band 0.62 eV wide at half its height in the cold, and 0.65 eV at 300 K. The two states' parabolas cross 1.7 eV up, which is the classical barrier to capture without light. Any error in HSE06's gap passes into these energies. Stiff modes rule the phonons' mean energy, so the Huang–Rhys factor is a lower bound. The hole is taken from its band's edge, though by this method it first traps itself in this crystal, by 0.49 eV, which would lower the zero-phonon line by as much. In our tests in GaN, this method's emission peaks were 0.15 to 0.9 eV too low.", "No run was made at a negative charge, since the search stops where PBEsol shows no level of the defect's own for more electrons, so such a state isn't ruled out.", "O₂ is taken as no richer than at 1000 K and 1 bar, and all else is at 0 K. With the Fermi level less than 2.86 eV above the valence-band top its energy is below zero, so it would form until it had pushed the Fermi level back.", "Each charge's spin was chosen at a k-point that splits degenerate levels, and in PBEsol unless another came close there or a triplet was run as above, so a higher one may be the true one. At a charge of +2, +1 and 0 the vacancy has moved from the site that is named to a neighbouring one, which may be of another kind. Only the nearest neighbours are listed, so longer bonds may be left out. In such a compound of V, HSE06's gap may be too wide as well as too narrow, and the levels' depths err with it. The edges' error also passes into the formation energies of charged states, and of those with a shallow or localised carrier.", "The remaining notes are on the crystal's structure and ground state.", "The crystal lies 10 meV per atom above another structure of this formula, one from the Materials Project in space group I4_1/amd."]}, "run_times": {"this_property": ["Our DFT code, r²SCAN single point (24 atoms, 36 k-points): 26 s on 4 vCPUs (Intel Xeon).", "Our DFT code, HSE06 single point with band energies (24 atoms, 20 k-points, bands at 3 k-points): 2.5 min on 16 vCPUs (AMD EPYC).", "Our DFT code, r²SCAN single point with band energies (24 atoms, 60 k-points, bands at 4 k-points): 11 s on 16 vCPUs (AMD EPYC).", "Our DFT code, r²SCAN DFPT Γ-point phonons, permittivity and Born charges with their ground state (24 atoms, 36 k-points, further k-points of its own for the field's response): 1.7 min on 16 vCPUs (AMD EPYC).", "pydefect, finite-size charge corrections, 9 runs: 2 to 3 s each on 4 vCPUs (AMD EPYC), summing to 26 s.", "Our DFT code, r²SCAN relaxation of a supercell's atoms, to compare its spins, 2 runs (71 atoms, 1 k-point): 67 s (2 steps) and 10 min (spin-polarised, 5 steps) on 4 vCPUs (Intel Xeon).", "Its runs, timed or not, include those on the perfect crystal, and any on an element, but not those behind its hull of competing phases."]}}